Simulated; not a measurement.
{"formula": "SrB2S4", "space_group": "Cccm", "property": "lattice thermal conductivity", "of": {"temperature_K": 600}, "method": {"name": "the phonons' Boltzmann equation with three-phonon, four-phonon and isotope scattering, and wave-like tunnelling between branches, on forces from r²SCAN", "program": "The DFT code, phono3py 4.13 and FourPhonon 1.3, with our own scripts for the force constants", "known_error": "In our test of r²SCAN near 300 K on 44 crystals that are bonded in three dimensions, it lay typically 13% above single crystals' measured values and 50% above polycrystals', and one in ten was off by a factor of 2."}, "notes": ["The crystal is taken as perfectly ordered, and any mixing of its elements on one kind of site, as in a solid solution, would usually lower the conductivity, and greatly if their masses differ widely.", "The conductivity is a mean over directions, for the perfect lattice as it is at 0 K, whether or not that survives to this temperature.", "The force constants were fitted to the forces in 100 randomly displaced supercells, with Born charges found by perturbation theory with r²SCAN.", "The strongest bonds set the cubic forces' share, which says little of a loosely held atom.", "The carriers' medians are weighted by the heat that each mode carries, and that of the free path needn't be the product of the other two. These medians follow whichever modes still carry the heat, so more scattering can raise them.", "The carriers' speed along a direction is only its part that way, and the figures that name no direction are of the mean.", "Branches are counted from the lowest at each wavevector.", "The phonons' mesh has 550 wavevectors, and a listed mode's share of the heat is that of all its equivalent wavevectors together. The modes nearest Γ also stand for the longer waves that the mesh misses, so their shares, and those of the lowest frequencies, depend on the mesh.", "Tunnelling between branches is in the conductivity, and is left out of the shares of the heat and of the medians.", "An element's sites are numbered in the order in which the structure lists them.", "Wavevectors q are in the reciprocal axes of the conventional cell.", "The remaining notes are on the crystal's structure and ground state.", "The gap in r²SCAN is typically 20 to 30% too narrow, by our tests."], "structure": {"cell": {"a": 5.201, "b": 10.26, "c": 10.288}, "sites": [["Sr", "4a", 0, 0, 0.25], ["B", "8l", 0.0002, 0.2534, 0], ["S", "8k", 0.25, 0.25, 0.1395], ["S", "8l", 0.2457, 0.8897, 0]], "relaxed_in": "r²SCAN", "starting_structure": "a calculated one from the Alexandria database"}, "values": {"conductivity_W_per_m_K": 4.4, "conductivity_by_axis_W_per_m_K": {"a": 9.2, "b": 2.0, "c": 1.9}, "isotopically_pure_conductivity_W_per_m_K": 4.5, "conductivity_in_100_nm_grains_W_per_m_K": 3.6, "conductivity_by_axis_within_one_100_nm_grain_W_per_m_K": {"a": 7.9, "b": 1.6, "c": 1.4}, "frequency_below_which_heat_is_carried_in_100_nm_grains_cm-1": {"50%": 165, "90%": 297}, "percent_of_heat_by_the_lowest_three_branches_in_100_nm_grains": 28, "lattice_thermal_diffusivity_mm2_per_s": 2.2, "isochoric_heat_capacity_MJ_per_m3_K": 1.96, "heat_carriers": {"median_free_path_nm": 9.5, "median_speed_km_per_s": 3.4, "median_lifetime_ps": 2.5, "percent_of_heat_capacity_that_carries_half_the_heat": 3.0}, "heat_carriers_along_the_best_direction": {"median_speed_km_per_s": 4.1, "median_lifetime_ps": 1.9, "percent_of_heat_capacity_that_carries_half_the_heat": 2.7}, "heat_carriers_along_the_worst_direction": {"median_speed_km_per_s": 2.2, "median_lifetime_ps": 7.4, "percent_of_heat_capacity_that_carries_half_the_heat": 0.31}, "frequency_below_which_heat_is_carried_cm-1": {"50%": 128, "90%": 287}, "percent_of_heat_by_frequency_cm-1": {"0 to 50": 25, "50 to 100": 19, "100 to 150": 12, "150 to 200": 15, "200 to 250": 12, "250 to 300": 9, "300 to 350": 3, "over 350": 5}, "percent_of_heat_by_branch": {"1": 13, "2": 11, "3": 13, "4": 3, "5": 3, "6": 2, "7 to 42": 55}, "modes_that_carry_the_most_heat": [{"branch": 3, "at": "q = (1/11, 0, 0)", "equivalent_wavevectors": 2, "frequency_cm-1": 43, "speed_km_per_s": 6.6, "lifetime_ps": 26, "percent_of_heat": 2.5}, {"branch": 3, "at": "q = (1/11, 0, 1/5)", "equivalent_wavevectors": 4, "frequency_cm-1": 47, "speed_km_per_s": 5.5, "lifetime_ps": 16, "percent_of_heat": 2.0}, {"branch": 1, "at": "q = (1/11, 0, 0)", "equivalent_wavevectors": 2, "frequency_cm-1": 16, "speed_km_per_s": 2.6, "lifetime_ps": 110, "percent_of_heat": 1.7}, {"branch": 3, "at": "q = (0, 0, 1/5)", "equivalent_wavevectors": 2, "frequency_cm-1": 32, "speed_km_per_s": 4.9, "lifetime_ps": 22, "percent_of_heat": 1.4}, {"branch": 3, "at": "q = (0, 1/5, 0)", "equivalent_wavevectors": 2, "frequency_cm-1": 33, "speed_km_per_s": 5.0, "lifetime_ps": 21, "percent_of_heat": 1.4}, {"branch": 3, "at": "q = (1/11, 1/5, 0)", "equivalent_wavevectors": 4, "frequency_cm-1": 51, "speed_km_per_s": 5.8, "lifetime_ps": 8.6, "percent_of_heat": 1.2}, {"branch": 1, "at": "q = (0, 0, 1/5)", "equivalent_wavevectors": 2, "frequency_cm-1": 17, "speed_km_per_s": 2.5, "lifetime_ps": 70, "percent_of_heat": 1.2}, {"branch": 2, "at": "q = (1/11, 0, 1/5)", "equivalent_wavevectors": 4, "frequency_cm-1": 32, "speed_km_per_s": 3.7, "lifetime_ps": 20, "percent_of_heat": 1.2}], "heat_capacity_weighted_anharmonic_linewidth_percent_of_frequency": 2.8, "cubic_forces_at_classical_thermal_displacements_percent_of_harmonic": 22, "four_phonon_percent_of_heat_carrying_phonons_scattering": 12, "tunnelling_percent_of_conductivity": 6}, "ground_state": {"method": "r²SCAN", "program": "dft", "energy_above_hull_meV_per_atom": 0, "magnetic_order": "none"}, "notes_on_the_results": {"notes": ["The conductivity would be 14% higher without four-phonon scattering, and 2% lower in the relaxation-time approximation.", "Our own correction for the longest sound waves, which phono3py's mesh samples poorly, gives 8% of the conductivity.", "The grains' walls are taken to scatter every phonon. The conductivity in grains includes 0.25 W/(m K) of tunnelling, which was calculated again with the walls' scattering added to the modes' widths. The values by axis within one grain include tunnelling.", "Tunnelling isn't calculated again for the mean values without four-phonon scattering and with one isotope of each element, but is held at 0.25 W/(m K).", "By the fitted force constants, the lowest optical mode at Γ is 54 cm⁻¹, moving the atoms mostly along a, with 87% of its kinetic energy on Sr and 13% on S; and the lowest mode of the waves that double the cell, at q = (0, 0, 1/2), is 39 cm⁻¹, moving the atoms mostly along a, with 54% of its kinetic energy on Sr and 40% on S (21% on S2 and 20% on S1). Under 40 cm⁻¹ the fit can be off by tens of cm⁻¹, and can hide a weak instability. A mode can be low because its atoms are heavy, so these shares needn't show which atom is held most loosely.", "A separate calculation of its harmonic spectrum, by frozen waves, found no imaginary mode at its own wavevectors."]}, "run_times": {"this_property": ["Drawing of randomly displaced supercells: 2 s on 4 vCPUs (AMD EPYC).", "r²SCAN single point, 104 runs: from 7 s (42 atoms, 2×2×2 k-mesh) to 30 s (70 atoms, 2×2×2 k-mesh) on 16 vCPUs (Intel Xeon), summing to 25 min.", "r²SCAN DFPT permittivity and Born charges with their ground state (14 atoms, 75 k-points, further k-points of its own for the field's response): 18 s on 16 vCPUs (Intel Xeon).", "phono3py and FourPhonon, phonon Boltzmann transport with three-phonon scattering and randomly sampled four-phonon processes, after a fit of force constants to given forces (14 atoms, 550 three-phonon q-points): 7.8 min on 16 vCPUs (AMD EPYC).", "Together these used 8.7 vCPU-hours."]}}